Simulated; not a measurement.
{"formula": "PdPt5Sn2", "space_group": "Pbam", "property": "optical response and colour of a metal", "method": {"name": "r²SCAN", "program": "dft", "known_error": "In our tests on 21 metals, its reflectance near 633 nm missed the measured one by 4 percentage points in the median, but by 19 to 28 in copper, TiN and AuAl₂, and in an earlier test by 38 in VN."}, "notes": ["The spectrum is that of independent particles, without local fields or spin–orbit coupling. The free electrons' damping isn't calculated, but taken as 0.1 eV. The transitions between bands are smeared by 0.1 eV, and their lifetimes, which would smooth peaks and dips, are left out.", "A reflectance is a flat surface's at normal incidence, and the colour is that of its mirror reflection in daylight. They and ε are means over polarisations. The film is free-standing and has that mean ε, and the sunlight is AM1.5G. The sphere is far smaller than the wavelength, and a value for a range is a mean over photon energy.", "The lowest plasmon is taken as the first energy at which ε₁ rises through zero with an ε₂ under 2, or under 5 if that zero is sharp. The strongest peak of energy loss can lie far higher. Over 8 eV ε₁ often grazes zero, so the plasmon can be many eV wide, and another zero could have counted. Its energy hasn't been tested against measurement."], "values": {"unscreened_plasma_energy_of_free_electrons_eV": 2.11, "least_unscreened_plasma_energy_over_polarisations_eV": 1.95, "polarisation_of_plasmon_and_onset": "along c", "lowest_plasmon_eV": 19.78, "interband_onset_eV": null, "reflectance_percent": {"450 nm": 58, "550 nm": 64, "633 nm": 64, "650 nm": 64}, "permittivity_at_633_nm": {"ε1": 7.7, "ε2": 45}, "interband_ε2": {"0.5 eV": 13, "0.75 eV": 15, "1 eV": 20, "1.25 eV": 31, "1.5 eV": 34, "2 eV": 44, "3 eV": 18, "5 eV": 8.0}, "colour_CIELAB": {"L*": 84, "a*": -1, "b*": 4, "C*": 4}, "sunlight_absorbed_by_an_opaque_piece_percent": 41, "daylight_through_a_10_nm_film_percent": 11, "width_of_hyperbolic_range_eV": 0.0, "absorption_of_a_small_sphere_in_water_um2_per_um3": {"400 to 700 nm": 10, "700 to 1350 nm": 2.0}, "mean_interband_ε2_from_800_to_2500_nm": 23}, "structure": {"cell": {"a": 5.688, "b": 11.374, "c": 4.017}, "sites": [["Pd", "2a", 0, 0, 0], ["Pt", "2c", 0, 0.5, 0], ["Pt", "4g", 0.0029, 0.2505, 0], ["Pt", "4h", 0.2477, 0.625, 0.5], ["Sn", "4h", 0.2462, 0.8759, 0.5]], "relaxed_in": "r²SCAN", "starting_structure": "a calculated one from the Alexandria database"}, "ground_state": {"method": "r²SCAN", "program": "dft", "energy_above_hull_meV_per_atom": 0, "magnetic_order": "none"}, "notes_on_the_results": {"notes": ["The free electrons' plasma energy is 2.11 eV (2.0 along a, 2.0 along b and 2.4 along c). The plasmon is given for light polarised along c, where the crystal conducts best. That polarisation's ε₁ first rises through zero at 0.36 eV, but with an ε₂ of 21 that is too damped to count as a plasmon. The lowest zero that is sharp, or has little loss, is the plasmon at 19.78 eV.", "Up to 8 eV, the mean ε₂ of the transitions between bands has a local peak of 47 at 1.9 eV. For light polarised along c, the ε₂ of the transitions between bands is already over 1 at 0.3 eV, the lowest energy that is looked at, so no onset is given. A clear window, in which it stays under 1 just above the plasmon, is looked for only where the plasmon lies under 5 eV.", "The absorption of a small sphere of it in water has no strong, clear peak between 0.5 and 5 eV, but rises to 54 μm² per μm³ by 5 eV. The sphere's plasmon needs ε₁ near −3.5 and a small ε₂.", "From 5.01 eV to 5.45 eV, ε₁ is negative for one polarisation and positive for another, and that is the widest of several such stretches. But to count as hyperbolic it has to be larger in size than ε₂ in both, and no such range is 0.05 eV wide. Within that stretch it comes nearest at 5.28 eV, where ε is 0.21 + 7.9i along a, 0.44 + 7.9i along b and −0.27 + 7.7i along c."]}, "run_times": {"this_property": ["r²SCAN single point with independent-particle optics (16 atoms, 240 k-points, 120-point k-mesh for the optics, 276 bands, k·p interpolation between the k-points): 6.5 min on 4 vCPUs (Intel Xeon)."]}}